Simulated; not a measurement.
{"formula": "K5PaS5", "space_group": "C2/m", "property": "Bader charges", "method": {"name": "r²SCAN+rVV10, with Bader's analysis of the density", "program": "our DFT code", "known_error": "In our tests on over 100 crystals, our DFT code's and VASP's mean charges of an element differed by 0.01 e in the median, and by about 0.3 e at most, in perchlorates, where our DFT code's match a calculation with all the electrons."}, "notes": ["A Bader charge is not an oxidation state: in a salt it's usually smaller, and in an alloy it also counts how the atoms share the space.", "Our own script averages the atoms' charges, and gives any maximum of the density on a bond between two like atoms of a non-metal or metalloid to those atoms.", "The values leave out spin–orbit coupling.", "The remaining notes are on the crystal's structure and ground state.", "Few compounds of Pa have been made, so a missing competing phase is likelier than usual.", "The gap in r²SCAN+rVV10 is typically 20 to 30% too narrow, by our tests.", "With spin–orbit coupling a gap in r²SCAN+rVV10 is usually too narrow, so it needn't be nearer the real one than the gap without."], "values": {"mean_charges_e": {"K": 0.8, "Pa": 2.37, "S": -1.27}, "mean_basin_volumes_Å3": {"K": 21.8, "Pa": 19.8, "S": 37.3}}, "structure": {"cell": {"a": 14.383, "b": 5.861, "c": 8.523, "beta": 109.24}, "sites": [["K", "2a", 0, 0, 0], ["K", "4i", 0.3027, 0, 0.1834], ["K", "4i", 0.3243, 0, 0.6538], ["Pa", "2c", 0, 0, 0.5], ["S", "2d", 0, 0.5, 0.5], ["S", "4i", 0.133, 0, 0.3533], ["S", "4i", 0.1408, 0, 0.7934]], "relaxed_in": "r²SCAN+rVV10", "starting_structure": "a calculated one from the Alexandria database"}, "ground_state": {"method": "r²SCAN+rVV10", "program": "our DFT code", "energy_above_hull_meV_per_atom": 40, "magnetic_order": "none"}, "notes_on_the_results": {"notes": ["The basins leave out 7% of the cell, where the density is under 0.001 electrons per bohr³."]}, "run_times": {"this_property": ["Our DFT code, r²SCAN+rVV10 single point with Bader charges (11 atoms, 135 k-points): 17 s on 16 vCPUs (Intel Xeon)."]}}